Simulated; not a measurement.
{"formula": "La2ZnS4", "space_group": "Pnma", "property": "spin–orbit splittings at the band edges", "method": {"name": "r²SCAN with spin–orbit coupling", "program": "dft", "known_error": "In our tests on 11 semiconductors with no atom heavier than tellurium, r²SCAN's split-off energies were typically 5% under the measured ones (in Carrier and Wei, arXiv:cond-mat/0403409), while its gaps are usually too narrow, and its spin splittings have had only one test against measurement (Sakano et al., arXiv:1205.3005)."}, "notes": ["The bands, and so the gap, were made self-consistent with spin–orbit coupling, with no atom moved.", "The crystal has an inversion, which with time reversal keeps every level twofold, so no band's spins are split.", "Coordinates of k are in the reciprocal axes of the conventional cell.", "The remaining notes are on the crystal's structure and ground state.", "The gap in r²SCAN+rVV10 is typically 20 to 30% too narrow, by our tests."], "caution": "Some of these results are doubtful; see the notes after them.", "structure": {"cell": {"a": 14.112, "b": 8.438, "c": 6.4}, "sites": [["La", "4a", 0, 0, 0], ["La", "4c", 0.229, 0.25, 0.4829], ["Zn", "4c", 0.4051, 0.25, 0.9066], ["S", "4c", 0.0616, 0.25, 0.7329], ["S", "4c", 0.4101, 0.25, 0.2645], ["S", "8d", 0.1693, 0.5291, 0.2515]], "relaxed_in": "r²SCAN+rVV10", "starting_structure": "a guess, made by putting other elements into another crystal's structure, and relaxing or resizing it with learned potentials"}, "values": {"r²SCAN_gap_without_the_coupling_eV": 3.04, "r²SCAN_gap_with_the_coupling_eV": 3.02, "valence_top_at": "Γ", "conduction_bottom_at": "near k = (0, 0, 0.46)", "valence_spin_splitting_meV": 0, "valence_spin_splitting_coefficient_α_eV_Å": 0, "conduction_spin_splitting_meV": 0, "conduction_spin_splitting_coefficient_α_eV_Å": 0}, "ground_state": {"method": "r²SCAN+rVV10", "program": "dft", "energy_above_hull_meV_per_atom": 95, "magnetic_order": "none"}, "notes_on_the_results": {"notes": ["Without the coupling, the valence edge at Γ has three levels within 97 meV. With it, the second pair of levels there lies 41 meV lower than the first, and the third 142 meV lower. The closest fit to one threefold level has a split-off energy of 94 meV. That doesn't count as a value, since without the coupling another level lies only 36 meV beyond them, and may be among those pairs.", "Without the coupling, the conduction edge isn't a threefold level that lies clear of the other bands, so it gets no split-off energy."]}, "run_times": {"this_property": ["r²SCAN single point (28 atoms, 18 k-points): 21 s on 4 vCPUs (AMD EPYC).", "r²SCAN single point (28 atoms, 48 k-points): 13 s on 16 vCPUs (AMD EPYC).", "r²SCAN single point with band energies, 3 runs (28 atoms, 18 k-points): from 14 s (bands at 12 k-points) to 49 s (bands at 80 k-points) on 16 vCPUs (AMD EPYC), summing to 83 s.", "r²SCAN+SOC single point with band energies (28 atoms, 18 k-points, with a search for the band edges over many further k-points): 57 s on 16 vCPUs (AMD EPYC).", "Together these used 42 vCPU-minutes."]}}